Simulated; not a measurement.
{"formula": "La2CuInS5", "space_group": "Cmc2_1", "property": "refractive index and optical absorption", "method": {"name": "r²SCAN by independent particles, moved to HSE06's gap, without excitons, local fields, phonons or spin–orbit coupling", "program": "dft", "known_error": "In our tests on 54 crystals with direct gaps over 1.2 eV, it missed the refractive index measured below the gap by 3% on average, while Abbe numbers were about a quarter too high, and absorption near the edge was often only half the measured."}, "notes": ["The onsets share the error of HSE06's gap. In our tests on 80 compounds of Cu or Ag, HSE06 missed the measured gap by 0.35 eV on average, and was usually too narrow.", "The remaining notes are on the crystal's structure and ground state.", "r²SCAN puts Cu's and Ag's filled d levels too high, so such a compound's gap is typically 0.6 to 1.1 eV too narrow, and can close."], "caution": "Some of these results are doubtful; see the notes after them.", "values": {"refractive_index_at_long_wavelengths": 2.87, "electronic_permittivity": 8.21, "refractive_index_at_589_nm": 3.23, "refractive_index_at_589_nm_by_polarisation": {"along a": 3.13, "along b": 3.48, "along c": 3.08}, "birefringence_at_long_wavelengths": 0.156, "birefringence_at_589_nm": 0.397, "abbe_number": null, "onset_of_direct_absorption_at_1_per_μm_eV": 1.55, "onset_above_band_gap_eV": 0.49, "onset_of_direct_absorption_at_10_per_μm_eV": 2.39, "direct_absorption_at_589_nm_per_μm": 6.3, "efficiency_of_an_ideal_solar_cell_0.5_μm_thick_by_direct_absorption_percent": 19.0}, "structure": {"cell": {"a": 3.96, "b": 16.646, "c": 11.745}, "sites": [["La", "4a", 0, 0.1114, 0], ["La", "4a", 0, 0.1233, 0.3857], ["Cu", "4a", 0, 0.4991, 0.7077], ["In", "4a", 0, 0.1922, 0.6852], ["S", "4a", 0, 0.0423, 0.6334], ["S", "4a", 0, 0.2901, 0.0308], ["S", "4a", 0, 0.3019, 0.3372], ["S", "4a", 0, 0.3532, 0.6877], ["S", "4a", 0, 0.4984, 0.4019]], "relaxed_in": "r²SCAN", "starting_structure": "a calculated one from the Alexandria database"}, "ground_state": {"method": "r²SCAN", "program": "dft", "energy_above_hull_meV_per_atom": 40, "magnetic_order": "none"}, "notes_on_the_results": {"notes": ["Every transition is moved up by 0.57 eV, which makes the least direct gap 1.06 eV, as in HSE06. That is also its band gap.", "The transition across r²SCAN's least direct gap, at Γ, is forbidden or nearly so: its Kane energy 2|p|²/m is under 0.01 eV. The first transition at that point whose mean Kane energy is 1 eV or more lies 1.98 eV higher.", "Direct absorption that is under 1 per μm, but can still matter in a thick piece, begins at the least direct gap of 1.06 eV.", "Some polarisation reaches 1 per μm at 1.52 eV, and at 1.77 eV all of them do, a spread of 0.26 eV. By axis, it is first reached at 1.77 eV along a, 1.52 eV along b and 1.54 eV along c.", "Up to 8 eV, the mean ε₂, smoothed by 0.1 eV, has a peak of 9.6 at 6.2 eV.", "Light of 589 nm lies above the direct gap, so the index there is the real part of a complex one, which we haven't tested and which can change fast with the wavelength. The mean index doesn't rise from 656 nm to 486, where it is 3.27 and 3.23, so it has no Abbe number.", "Sunlight (AM1.5G) offers 45.3 mA/cm² above the band gap of 1.06 eV, of which a film 500 nm thick on a mirror, with no reflection at its front, absorbs 27.4. With only the radiative loss of a perfect absorber with that gap, a film's efficiency would be 19.0%. That is as uncertain as the absorption near the edge.", "The shift exceeds the gap that it corrects, so the strength of the absorption near the edge is uncertain. r²SCAN misplaces the f levels of La, so the transitions from or to them are unreliable.", "The remaining notes are on the crystal's structure and ground state.", "The crystal lies 40 meV per atom above another structure of this formula, one from the Materials Project in space group Pnma."]}, "run_times": {"this_property": ["HSE06 single point with band energies (18 atoms, 81 k-points, bands at 6 k-points): 41 s on 32 vCPUs (AMD EPYC).", "r²SCAN single point with independent-particle optics (18 atoms, 120 k-points, 60-point k-mesh for the optics, 206 bands, k·p interpolation between the k-points): 3.5 min on 4 vCPUs (AMD EPYC).", "r²SCAN single point with independent-particle optics (18 atoms, 120 k-points, 1 k-point for the optics, 71 empty bands): 74 s on 4 vCPUs (AMD EPYC).", "Together these used 41 vCPU-minutes."]}}